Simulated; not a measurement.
{"property": "capture of carriers at a defect's level", "host": "monoclinic HfO₂", "formula": "HfO2", "space_group": "P2_1/c", "defect": "Al on a site of Hf next to La on a site of Hf", "symbol": "Al_Hf–La_Hf", "level": "(0/-1)", "series": ["Capture at the levels of Al_Hf–La_Hf in monoclinic HfO₂", "Capture at the (0/-1) level of Al_Hf in monoclinic HfO₂, alone and with a neighbouring defect", "Capture at the (0/-1) level of La_Hf in monoclinic HfO₂, alone and with a neighbouring defect"], "method": "Every value is calculated by DFT, and not measured, in our plane-wave PAW DFT code. Each is under its method's name: the screened hybrid HSE06; DD-r²SCAN, which is r²SCAN with a share of 1/ε∞ = 0.22 of unscreened exact exchange; the middle-range hybrid HISS; or plain r²SCAN, whose gap is too narrow. The cell has 144 sites, on r²SCAN's lattice, with one mean-value k-point and smooth cutoffs centred on 510 eV (HSE06 and HISS) and 540 eV (DD-r²SCAN and r²SCAN). Each charge's start came from a search of many sites, shapes and spins in r²SCAN and HSE06, on an earlier build. HSE06 relaxed those starts. To find two states that a downhill path joins, one charge's structure is then given the other charge and relaxed. Each method relaxed both states at those spins, and followed each along the line through the minima, with closed shells kept unpolarised. Lower electronic states were searched for at both minima's structures, and not at the other points. The points take a looser SCF tolerance than the default, which moved a test's energy by under 0.2 meV. Where the carrier leaves its orbital on the defect, the difference of the two curves is extended as a straight line. Levels have Kumagai and Oba's correction (Phys. Rev. B 89, 195205), and count from that method's own band edges. The ions beyond the cell are added, as a second vibration that a point charge displaces, to the relaxation energies, Huang–Rhys factors, light, barriers and cross-sections. Cross-sections follow Alkauskas, Yan and Van de Walle (Phys. Rev. B 90, 075202), on each method's anharmonic curves. All take HSE06's electron–phonon coupling with the bands within 26 meV of the edge, uncorrected for the cell's charge, and a point charge's Sommerfeld factor at HSE06's harmonic mean mass. That analysis is by our own code. There is no spin–orbit coupling, dispersion term, vibrational entropy or narrowing of the gap by vibrations.", "lab_check": {"result": "This kind missed most of the marks that were set before it was compared with measurements. Only its levels passed. The figures are HSE06's, mostly for Si, Ge and GaN, and no gate oxide or silicon nitride was checked.", "levels": "Passed in HSE06 and DD-r²SCAN, and missed in the other two. 55 of 57 were found, and missed by 0.13 eV on average (10% of the gap), and by up to 0.67. DD-r²SCAN's missed by 0.13, HISS's by 0.18 and r²SCAN's by 0.28. Differences within a host missed by 0.14 eV, which is 90% of their mean size, though those over 0.2 eV had the right sign in 93% of pairs. The only three in oxides (Ga₂O₃ and ZnO) were all about 0.4 eV too shallow (34 to 71% of their depth). HSE06's gaps of GaN and AlN are 8% too narrow, and the other hybrids' 5 to 16% too wide. Oxides' gaps may be further off.", "relaxation_energies": "Missed. 20 were too large by 0.17 eV on average (53% of the measured mean), as an offset and not a factor, and the other hybrids' were larger still. In GaN about 0.07 eV of that comes from how the measured ones are defined. Changes within a host were good to 28%, and those over 0.1 eV had the right sign in 96% of pairs. Ten phonon energies were 37% too low, largely as they leave out the ions beyond the cell.", "light": "Missed. All 16 energies were too low, by 0.45 eV on average (17%; DD-r²SCAN's missed by 12% and HISS's by 11%) and by up to 1.3 in ZnO, though changes over 0.2 eV within a host all had the right sign. Ten widths in GaN were within 11% on average, but their order was unreliable.", "cross_sections": "Missed badly. 30 of 44 got a value. The 16 that release under three times their relaxation energy were off by a median factor of 10, and by up to 10⁵. The other 14 were off by a median factor of about 6,000, and by up to 10¹⁰ or more, nearly all too low, as were all 7 at attractive centres.", "barriers": "Missed. The cross-sections' own had a value for only 11, which missed by 0.02 eV on average, or as much as their size. Of the 16 classical barriers on the curves, 8 were under 0.1 eV, and the rest were 0.12 to 2.3 eV. So a high barrier or a small cross-section here doesn't show that the real capture is slow."}, "known_error": "A random sample, of 69 levels of 25 defects, was repeated in HSE06 in a cell about twice as large, at one k-point. In gaps over 2 eV the levels moved by 0.3% of the gap on average, the relaxation energies by 1.5% of their mean and the barriers by 5% of theirs. In narrower gaps those were 1.3%, 7% and 27%, the last mostly in a few cases. Cross-sections typically moved under twofold, but at worst by over 10⁵ (in Ge). By the later, fuller set of those repeats, about one in nine distances between the minima, and one in seven Huang–Rhys factors, moved by 10% or more. Searching 26 crossings in all coordinates changed their barriers by about 20% of their mean, and lowered 5 by over 0.1 eV. In a small cell, VASP's HSE06 repeated 172 sums of the two relaxation energies to 0.3% of their mean in the wider gaps, and to 0.5% in the narrower. In one more it ended in another electronic state, and was 55% higher. A barrier that rests on an extended curve is rough. Searching 61 defects again, with three times the random moves, found a lower state at 7 of their 183 stable charges (4%).", "definitions": "Q is the mass-weighted distance along the straight line from the higher charge's minimum (x = 0) to the lower's (x = 1). A charge's relaxation energy is its energy at the other's structure above its own minimum. Its phonon energy is from the cell's curvature along Q about that minimum, and its Huang–Rhys factor counts the phonons in its relaxation. A barrier on the curves is the least classical energy at which the two states meet, with the carrier at its band's edge. Tunnelling or a crossing off the line can make a real activation energy far lower, and a repulsive centre's field adds to it. Marcus's is (released − λ)²/4λ, for the mean relaxation energy λ, where the two are within twofold. A capture is inverted if it releases more than the final charge's relaxation energy. Light's energies are vertical ones, between the level and that band's edge. They're given where they lie in the gap and both charges keep the carrier on the defect, and don't show that it glows. A width is at half height, for a Gaussian. It takes one vibration along the line for all those in the cell, and so is narrower than they would give wherever soft and stiff ones both take part. A cross-section is for direct capture by many phonons alone, into one final structure, and is the coefficient over √(3kT/m), with the density-of-states mass. It leaves out capture through excited or hydrogen-like states, other vibrations, Auger capture and light, so a real one can be far larger. The carrier is taken to be in its band, though many oxides trap holes by themselves. A host's atom between the sites, with an empty site beside it, has sometimes just swung aside by about 1 Å, with its bonds whole. A small v is a vacancy.", "notes_with_values_in_HSE06_unless_they_name_another_method": ["In this host HSE06 traps a hole with no defect, about 0.11 eV from its band's edge. So a defect binds one only by as much as its level is deeper than that.", "Some of these results are doubtful; see the notes after them."], "band_gap_eV": {"HSE06": 5.72, "DD-r²SCAN": 6.58, "HISS": 6.58, "r²SCAN": 4.59}, "level_above_valence_band_eV": {"HSE06": 1.72, "DD-r²SCAN": 2.02, "HISS": 2.35, "r²SCAN": 0.72}, "distance_between_the_minima_u½Å": {"HSE06": 3.46, "DD-r²SCAN": 3.44, "HISS": 3.39, "r²SCAN": 3.63}, "longest_move_of_an_atom_Å": {"HSE06": 0.39, "DD-r²SCAN": 0.38, "HISS": 0.39, "r²SCAN": 0.39}, "part_of_each_relaxation_energy_from_ions_beyond_the_cell_eV": 0.28, "states": [{"charge": 0, "net_spin_μB": 0, "structure_in_HSE06": "One O lies between the sites, with 1 O at 1.45 Å, 1 Al at 1.90 Å, 2 Hf at 2.24 to 2.87 Å and 1 La at 2.84 Å. One Al lies 0.47 Å from a 7-fold site of Hf, with 5 O at 1.80 to 1.98 Å. One La lies 0.36 Å from a 7-fold site of Hf, with 8 O at 2.21 to 3.17 Å. A 3-fold site of O is empty, 1.12 Å from the O, 2.40 Å from the Al and 1.73 Å from the La.", "relaxation_energy_eV": {"HSE06": 2.33, "DD-r²SCAN": 2.44, "HISS": 2.95, "r²SCAN": 1.32}, "phonon_energy_meV": {"HSE06": 68, "DD-r²SCAN": 68, "HISS": 74, "r²SCAN": 59}, "Huang_Rhys_factor": {"HSE06": 33.0, "DD-r²SCAN": 35.0, "HISS": 39.0, "r²SCAN": 21.0}}, {"charge": -1, "net_spin_μB": 1, "structure_in_HSE06": "One Al lies 0.34 Å from a 7-fold site of Hf, with 6 O at 1.85 to 2.21 Å. One La lies 0.35 Å from a 7-fold site of Hf, with 8 O at 2.23 to 3.26 Å. Those two atoms are 3.73 Å apart.", "relaxation_is_a_rough_one_from_an_extended_curve_in": "HISS", "relaxation_energy_eV": {"HSE06": 4.17, "DD-r²SCAN": 4.31, "HISS": 4.5, "r²SCAN": 3.81}, "phonon_energy_meV": {"HSE06": 41, "DD-r²SCAN": 42, "HISS": 44, "r²SCAN": 36}, "Huang_Rhys_factor": {"HSE06": 98.0, "DD-r²SCAN": 100.0, "HISS": 99.0, "r²SCAN": 100.0}}], "electron_capture": {"reaction": "Al_Hf–La_Hf(0) + e⁻ → Al_Hf–La_Hf(-1)", "centre": "neutral", "energy_released_eV": {"HSE06": 4.0, "DD-r²SCAN": 4.56, "HISS": 4.23, "r²SCAN": 3.86}, "barrier_rests_on_an_extended_curve_in": "HSE06, DD-r²SCAN and HISS", "barrier_on_the_curves_eV": {"HSE06": 0.0, "DD-r²SCAN": 0.01, "HISS": 0.01, "r²SCAN": 0.0}, "Marcus's_barrier_eV": {"HSE06": 0.04, "DD-r²SCAN": 0.1, "HISS": 0.02}, "emitted_light_eV": {"DD-r²SCAN": 0.25, "r²SCAN": 0.05}, "no_cross_section": "No usable electron–phonon coupling was obtained."}, "hole_capture": {"reaction": "Al_Hf–La_Hf(-1) + h⁺ → Al_Hf–La_Hf(0)", "centre": "attractive", "energy_released_eV": {"HSE06": 1.72, "DD-r²SCAN": 2.02, "HISS": 2.35, "r²SCAN": 0.72}, "barrier_on_the_curves_eV": {"DD-r²SCAN": 0.06, "HISS": 0.07}, "Marcus's_barrier_eV": {"HSE06": 0.18, "DD-r²SCAN": 0.14, "HISS": 0.13}, "absorbed_light_that_frees_the_carrier_eV": {"DD-r²SCAN": 6.33, "r²SCAN": 4.53}, "doubts_on_the_cross_section": "The coupling was taken at a minimum beyond the stretch over which the curves follow one orbital, so it may be another orbital's. An attractive centre often captures much faster through its hydrogen-like states.", "direct_multiphonon_cross_section_at_300_K_cm²": {"HSE06": 3.6e-16, "DD-r²SCAN": 3.4e-15, "HISS": 1.3e-15, "r²SCAN": 3.5e-18}, "its_range_among_the_hybrids_in_decades": 1.0, "in_HSE06": {"coupling_eV_per_u½Å": 0.0054, "coupling_taken_at": "Al_Hf–La_Hf(0)", "Sommerfeld_factor_at_300_K": 15.0, "coefficient_at_300_K_cm³_per_s": 2.4e-09, "cross_section_cm²": {"150 K": 2.2e-16, "450 K": 5.3e-16}, "its_activation_energy_near_300_K_eV": 0.03}}, "agreement_between_methods": {"the_level_lies": {"in the gap's lower half": "HSE06, DD-r²SCAN, HISS and r²SCAN"}, "the_lower_barrier_on_the_curves_is": {"the electron's": "HSE06, DD-r²SCAN, HISS and r²SCAN"}, "the_electron's_capture_is": {"not inverted": "HSE06 and HISS", "inverted": "DD-r²SCAN and r²SCAN"}, "the_hole's_capture_is": {"not inverted": "HSE06, DD-r²SCAN, HISS and r²SCAN"}, "range_of_λ_among_the_hybrids_as_percent_of_its_mean": 14}, "atoms_in_HSE06": {"orbital_that_takes_the_carrier": "By Löwdin's projections at x = 0.5 and one k-point, which can make like atoms differ, it has 43% on O1 (mostly p) and 41% on O2 (mostly p), and 1% on the half of the atoms that is furthest from the defect.", "bonds_and_near_distances_that_change_most_Å_from_0_to_-1": ["O1–O2 1.451 → 2.106", "O1–La1 2.836 → 2.466", "O10–Al1 2.428 → 2.215", "O1–Hf2 2.866 → 3.056", "Hf3–O2 2.267 → 2.113", "Hf2–O2 2.259 → 2.145"], "columns": "atom | place at x = 0, in Å from the defect's middle | move to x = 1, in Å | moments at x = 0 and 1, in μB | Bader charges likewise", "nearest_atoms": ["O1 | -0.85 -0.05 -0.49 | 0.36 0.10 0.08 | 0.00 0.45 | -0.82 -1.18", "Al1 | -0.94 -1.55 0.67 | -0.01 0.14 -0.02 | 0.00 0.01 | 2.58 2.59", "La1 | 1.62 1.23 0.10 | 0.01 0.00 0.00 | 0.00 0.03 | 2.20 2.20", "O2 | -2.09 0.02 -1.25 | -0.25 0.06 -0.17 | 0.00 0.45 | -0.76 -1.08", "O3 | 0.73 -2.22 0.68 | -0.02 -0.01 0.04 | 0.00 0.01 | -1.49 -1.47", "O4 | -2.02 -2.68 1.65 | 0.01 0.01 -0.01 | 0.00 0.00 | -1.51 -1.49", "O5 | -0.21 -0.45 2.07 | 0.01 -0.02 0.12 | 0.00 0.01 | -1.47 -1.45", "O6 | -1.67 -2.52 -0.89 | 0.00 0.05 -0.01 | 0.00 0.00 | -1.48 -1.48", "O7 | 0.68 3.13 0.74 | 0.00 0.01 0.01 | 0.00 0.00 | -1.35 -1.35", "Hf1 | -0.61 1.09 -2.40 | -0.03 -0.10 0.08 | 0.00 -0.01 | 2.72 2.74", "O8 | 2.68 -0.18 1.54 | 0.01 -0.01 0.01 | 0.00 0.00 | -1.39 -1.40", "O9 | 1.06 2.08 -2.03 | -0.03 0.00 0.01 | 0.00 0.00 | -1.35 -1.35", "O10 | -2.66 -0.02 1.46 | 0.09 -0.07 -0.06 | 0.00 0.00 | -1.42 -1.45", "O11 | 3.05 -0.23 -1.22 | 0.01 -0.01 -0.01 | 0.00 0.00 | -1.40 -1.40", "Hf2 | -3.21 1.47 0.07 | 0.03 -0.04 -0.04 | 0.00 0.00 | 2.76 2.78", "Hf3 | -2.78 -1.65 -2.62 | -0.01 0.04 0.01 | 0.00 0.01 | 2.76 2.76"]}, "curves_in_HSE06": {"columns": "x | Q in u½Å | the cell's energy in eV above its own minimum, of Al_Hf–La_Hf(0) | of Al_Hf–La_Hf(-1). Brackets mark a point that the curve leaves out, as one charge's electrons are changing their state there or before it, and a dash one that wasn't obtained.", "points": ["-0.48 | -1.66 | 2.661 | –", "-0.38 | -1.31 | 1.449 | –", "-0.27 | -0.93 | 0.630 | –", "-0.18 | -0.63 | 0.259 | (4.394)", "0.00 | 0.00 | 0.000 | (3.882)", "0.25 | 0.87 | 0.304 | 1.982", "0.50 | 1.73 | 0.931 | 0.759", "0.75 | 2.60 | 1.569 | 0.165", "1.00 | 3.46 | 2.046 | 0.000", "1.22 | 4.23 | (2.337) | 0.107", "1.54 | 5.32 | (2.686) | 0.560", "1.88 | 6.50 | – | 1.375", "2.24 | 7.77 | – | 2.615"]}, "host_crystal": {"primitive_cell_Å": ["5.1136 0.0000 -0.0068", "0.0000 5.1816 0.0000", "-0.8647 0.0000 5.2237"], "supercell_matrix": [[-1, 2, -1], [1, 2, 1], [2, -1, -1]], "nearest_image_Å": 12.4, "means_over_directions_in_r²SCAN": {"optical_permittivity": 4.55, "static_permittivity": 17.6, "mean_longitudinal_optical_phonon_meV": 83}, "masses_of_one_band_and_valley_in_HSE06": {"electron": {"density_of_states": 1.6, "harmonic_mean": 1.3}, "hole": {"density_of_states": 3.1, "harmonic_mean": 2.7}}}, "notes_on_the_results": {"notes_with_values_in_HSE06_unless_they_name_another_method": ["At the other charge's structure Al_Hf–La_Hf(0) has a lower electronic state than the one whose values are given: by 0.45 eV in HSE06 (net spin 0 μB), 0.52 eV in DD-r²SCAN (net spin 0 μB), 0.51 eV in HISS (net spin 0 μB) and 0.37 eV in r²SCAN (net spin 2 μB).", "Al_Hf–La_Hf(-1) is never the lowest charge (a negative U), by at least 0.07 eV: 0 and -2 are equal at 1.65 eV from the valence band's edge.", "In HSE06 the carrier changes its orbital on the defect between the minima. The curves keep to one orbital, so barriers beyond that change are less sure.", "In r²SCAN the relaxation energy of Al_Hf–La_Hf(0) is from a calculated point that the curves leave out, where the carrier has partly spread. The extended curve passes above it, at 1.54 eV, since the spreading lowers that point and the extension can overshoot."]}, "run_times": ["HSE06 relaxation and search for lower electronic states in our DFT code, 3 runs (144 atoms): 39 to 46 s each on one H100.", "HSE06 in our DFT code: both charges' relaxations, the points of both curves, and the searches for lower electronic states (144 atoms): 257 s on one H100.", "HSE06 relaxation of the perfect supercell, and band edges in the primitive cell, in our DFT code (144 atoms): 19 s on one H200.", "HSE06 electron–phonon couplings with the band edges in our DFT code (144 atoms): 70 s on one H100.", "DD-r²SCAN in our DFT code: both charges' relaxations, the points of both curves, and the searches for lower electronic states (144 atoms): 345 s on one H100.", "DD-r²SCAN relaxation of the perfect supercell, and band edges in the primitive cell, in our DFT code (144 atoms): 17 s on one H200.", "HISS in our DFT code: both charges' relaxations, the points of both curves, and the searches for lower electronic states (144 atoms): 347 s on one H100.", "HISS relaxation of the perfect supercell, and band edges in the primitive cell, in our DFT code (144 atoms): 49 s on one H200.", "r²SCAN in our DFT code: both charges' relaxations, the points of both curves, and the searches for lower electronic states (144 atoms): 1,656 s on 32 vCPUs (Intel Xeon 6975P-C).", "r²SCAN relaxation of the perfect supercell, and band edges in the primitive cell, in our DFT code (144 atoms): 20 s on 32 vCPUs (AMD EPYC)."]}